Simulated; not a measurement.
{"formula": "Ba3V2O8", "space_group": "R-3m", "property": "phonon spectrum", "method": {"name": "harmonic phonons by finite displacements in r²SCAN", "program": "The DFT code for the forces and phonopy 4.13 for the interpolation, with our own scripts for the force constants and sums", "known_error": "In our tests of r²SCAN on insulators without moments, the highest optical frequency at Γ, without any longitudinal shift, was typically 1.3% from the measured one (91 crystals) and the entropy at 298 K 1.2% (62), with nine in ten within about 6 and 4%, but one soft polar mode was 30% too low."}, "notes": ["The force constants are from frozen waves at 4 distinct wavevectors, on a superlattice that is at least 11 Å across.", "The LO–TO splitting is from Born charges and ε∞ found by perturbation theory with r²SCAN.", "The optical frequencies at Γ are without the shift of the longitudinal modes.", "The sums over the modes are given whether or not the crystal survives to each temperature, and leave out anharmonicity and thermal expansion.", "An instability between the calculated wavevectors could be missed, as could a weak one to a uniform strain.", "The Debye temperature is that of a Debye spectrum with the same mean frequency, and can lie far from the usual one, which rests on the sound waves.", "The dispersion's lines are in the reciprocal axes of the conventional cell, and run from Γ up to the wave that doubles the primitive cell. A point with * is interpolated, which is least sure for the lowest branches, and can make a real mode imaginary. At ζ = 0 the longitudinal modes have their shift for that direction.", "Wavevectors q are in the reciprocal axes of the conventional cell.", "The remaining notes are on the crystal's structure and ground state.", "In our tests on thirteen oxides of pentavalent V, the gap in r²SCAN was from 13% narrower than the measured one to 30% wider, and more often wider."], "structure": {"cell": {"a": 5.79, "c": 21.345}, "sites": [["Ba", "3a", 0, 0, 0], ["Ba", "6c", 0, 0, 0.2051], ["V", "6c", 0, 0, 0.4072], ["O", "6c", 0, 0, 0.3277], ["O", "18h", 0.161, 0.839, 0.5657]], "relaxed_in": "r²SCAN", "starting_structure": "a measured one from the Crystallography Open Database"}, "values": {"has_imaginary_modes": false, "highest_frequency_cm-1": 935, "optical_frequencies_at_gamma_cm-1": [41, 41, 95, 102, 102, 103, 103, 107, 117, 128, 128, 136, 162, 166, 166, 168, 168, 181, 328, 328, 346, 346, 358, 358, 377, 380, 380, 420, 794, 794, 799, 799, 823, 847, 861, 872], "highest_longitudinal_frequency_at_gamma_cm-1": 935, "frequencies_at_zone_boundary_cm-1": {"q = (0, 0, 3/2)": [29, 29, 57, 57, 67, 67, 97, 101, 106, 106, 115, 115, 127, 132, 132, 162, 162, 167, 167, 188, 213, 330, 330, 350, 350, 360, 360, 378, 378, 406, 416, 790, 790, 803, 803, 849, 854, 865, 935], "q = (0, 1/2, 1)": [39, 61, 65, 72, 77, 89, 89, 102, 114, 127, 132, 134, 140, 147, 156, 166, 175, 182, 186, 193, 218, 319, 334, 345, 350, 352, 361, 372, 372, 386, 406, 792, 799, 813, 831, 851, 854, 872, 885], "q = (1/2, 0, 1/2)": [39, 55, 69, 71, 77, 84, 98, 109, 111, 113, 122, 137, 149, 151, 158, 164, 175, 175, 191, 202, 206, 315, 323, 337, 344, 356, 371, 372, 387, 396, 404, 791, 800, 817, 819, 842, 855, 862, 897]}, "dispersion_cm-1": {"(ζ, 0, 0)": {"ζ = 0": [0, 0, 0, 41, 51, 95, 102, 102, 103, 107, 117, 128, 128, 136, 140, 162, 166, 168, 168, 181, 220, 328, 328, 346, 347, 358, 361, 377, 380, 380, 420, 794, 794, 799, 823, 847, 861, 872, 891], "ζ = 3/4*": [37, 53, 58, 61, 73, 92, 96, 106, 106, 109, 121, 132, 139, 144, 144, 164, 166, 169, 175, 189, 209, 326, 330, 345, 350, 353, 370, 375, 379, 394, 405, 790, 802, 803, 825, 843, 855, 860, 913], "ζ = 3/2": [39, 61, 65, 72, 77, 89, 89, 102, 114, 127, 132, 134, 140, 147, 156, 166, 175, 182, 186, 193, 218, 319, 334, 345, 350, 352, 361, 372, 372, 386, 406, 792, 799, 813, 831, 851, 854, 872, 885]}, "(ζ, ζ, 0)": {"ζ = 0": [0, 0, 0, 41, 51, 95, 102, 102, 103, 107, 117, 128, 128, 136, 140, 162, 166, 168, 168, 181, 220, 328, 328, 346, 347, 358, 361, 377, 380, 380, 420, 794, 794, 799, 823, 847, 861, 872, 891], "ζ = 1/3*": [43, 48, 68, 78, 80, 90, 97, 105, 120, 120, 130, 133, 142, 153, 164, 174, 178, 178, 188, 196, 200, 320, 334, 346, 352, 355, 365, 366, 373, 390, 402, 792, 795, 824, 831, 848, 859, 864, 877], "ζ = 1/2": [39, 61, 65, 72, 77, 89, 89, 102, 114, 127, 132, 134, 140, 147, 156, 166, 175, 182, 186, 193, 218, 319, 334, 345, 350, 352, 361, 372, 372, 386, 406, 792, 799, 813, 831, 851, 854, 872, 885]}, "(0, 0, ζ)": {"ζ = 0": [0, 0, 0, 41, 41, 95, 102, 102, 103, 103, 107, 117, 128, 128, 136, 166, 166, 168, 168, 181, 231, 328, 328, 346, 346, 358, 358, 380, 380, 393, 420, 794, 794, 799, 799, 847, 857, 861, 935], "ζ = 3/4*": [30, 30, 37, 37, 63, 89, 89, 96, 105, 105, 111, 116, 130, 130, 136, 164, 164, 168, 168, 183, 223, 329, 329, 349, 349, 358, 358, 379, 379, 398, 419, 792, 792, 801, 801, 846, 859, 862, 935], "ζ = 3/2": [29, 29, 57, 57, 67, 67, 97, 101, 106, 106, 115, 115, 127, 132, 132, 162, 162, 167, 167, 188, 213, 330, 330, 350, 350, 360, 360, 378, 378, 406, 416, 790, 790, 803, 803, 849, 854, 865, 935]}}, "density_of_states": {"bin_width_cm-1": 50, "percent_of_modes": [4, 14, 18, 16, 3, 0, 9, 14, 3, 0, 0, 0, 0, 0, 0, 5, 8, 7, 1]}, "mean_frequency_cm-1": 331, "mean_frequency_by_element_cm-1": {"Ba": 95, "V": 426, "O": 395}, "debye_temperature_of_the_mean_frequency_K": 635, "widest_gap_cm-1": 370, "branch_groups": [{"branches": 21, "range_cm-1": [0, 231], "kinetic_energy_percent": {"O": 45, "Ba": 43, "V": 13}}, {"branches": 10, "range_cm-1": [315, 420], "kinetic_energy_percent": {"O": 87, "V": 12}}, {"branches": 8, "range_cm-1": [790, 935], "kinetic_energy_percent": {"O": 74, "V": 26}}], "zero_point_energy_meV_per_atom": 61.5, "vibrational_free_energy_meV_per_atom": {"50 K": 61, "100 K": 58, "200 K": 43, "298 K": 20, "600 K": -86, "1000 K": -283}, "vibrational_entropy_J_per_K_mol_atoms": {"50 K": 3.2, "100 K": 9.0, "200 K": 18.7, "298 K": 25.9, "600 K": 41.0, "1000 K": 53.1}, "isochoric_heat_capacity_J_per_K_mol_atoms": {"50 K": 5.7, "100 K": 11.2, "200 K": 16.7, "298 K": 19.5, "600 K": 23.0, "1000 K": 24.2}, "isochoric_specific_heat_at_298_K_J_per_g_K": 0.395, "mean_on_site_force_constant_N_per_m": {"Ba": 90, "V": 824, "O": 218}, "rms_displacement_along_one_axis_at_298_K_Å": {"Ba": 0.105, "V": 0.079, "O": 0.126}, "rms_displacement_along_one_axis_at_0_K_Å": {"Ba": 0.04, "V": 0.039, "O": 0.068}, "rms_displacement_by_axis_at_298_K_Å": {"Ba": {"c": 0.081, "perpendicular to c": 0.115}, "V": {"c": 0.074, "perpendicular to c": 0.081}, "O": {"c": 0.109, "perpendicular to c": 0.134}}}, "ground_state": {"method": "r²SCAN", "program": "dft", "energy_above_hull_meV_per_atom": 0, "magnetic_order": "none"}, "notes_on_the_results": {"notes": ["The zone's boundary is listed only where a wave doubles the cell. The softest mode there has 69% of its kinetic energy on Ba and 31% on O, and moves the atoms mostly perpendicular to c. O moves furthest."]}, "run_times": {"this_property": ["r²SCAN single point, 13 runs (13 atoms, 4×4×4 k-mesh): 16 to 42 s each on 4 vCPUs, summing to 6.9 min.", "r²SCAN single point, 32 runs (26 atoms, 32 k-points): 19 to 34 s each on 16 vCPUs, summing to 14 min.", "r²SCAN DFPT permittivity and Born charges with their ground state (13 atoms, 4×4×4 k-mesh, 4×4×4 k-mesh for the field's response in a reduced basis): 2.2 min on 16 vCPUs (AMD EPYC).", "phonopy, phonon spectrum and thermal properties from given force constants (13 atoms): 8 s on 4 vCPUs (Intel Xeon).", "phonopy, phonon density of states from given force constants (13 atoms): 4 s on 4 vCPUs (Intel Xeon).", "phonopy, phonon dispersion from given force constants (13 atoms): 2 s on 4 vCPUs (Intel Xeon).", "Together these used 4.8 vCPU-hours."]}}